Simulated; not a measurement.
{"formula": "KCdPuBr6", "space_group": "P-31c", "property": "magnetic ground state among collinear orders", "method": {"name": "r²SCAN+U (U = 1 eV on Pu)", "program": "dft", "known_error": "Our tests don't give its error for the magnetic order of a compound of Np or Pu, and it can choose the wrong order, or give one to a crystal that really has none."}, "notes": ["The moments are spins alone, and a site's is that within a sphere whose radius is about 0.4 of its atom's shortest bond.", "The values with spin–orbit coupling rest on a further run, with no atom moved and the spins started along c. All the others leave it out. A small change in an actinide's spin doesn't show that the coupling matters little.", "The moments on plutonium are the spins alone, without the orbital moment, which opposes the spin and is usually as large or larger. The real moments on plutonium, and their order, may be quite different, or they may vanish. With five 5f electrons plutonium's real moment is about 1 μB at most, and with six it is zero, so a larger spin here doesn't mean a larger real moment.", "With spin–orbit coupling a gap in r²SCAN+U is usually too narrow, so it needn't be nearer the real one than the gap without."], "caution": "Some of these results are doubtful; see the notes after them.", "structure": {"cell": {"a": 7.335, "c": 14.202}, "sites": [["K", "2b", 0, 0, 0], ["Cd", "2c", "1/3", "2/3", 0.25], ["Pu", "2d", "2/3", "1/3", 0.25], ["Br", "12i", 0.0106, 0.3705, 0.1359]], "relaxed_in": "r²SCAN+U (U = 1 eV on Pu)", "starting_structure": "a calculated one from the Alexandria database"}, "values": {"magnetic_order": "ferromagnetic", "kind_of_order_is_decided_in_this_method": false, "net_moment_μB_per_formula_unit": 5.0, "magnetisation_T": 0.18, "site_moments_μB": {"Pu": 4.81}, "with_spin_orbit": {"sizes_of_spin_moments_μB": {"Pu": 4.65}, "net_spin_moment_μB_per_formula_unit": 4.86}, "without_it_on_the_same_k_points": {"sizes_of_spin_moments_μB": {"Pu": 4.81}, "net_spin_moment_μB_per_formula_unit": 5.0}, "list_of_orders": [{"order": "parallel spins", "energy_meV_per_magnetic_atom": 0}, {"order": "spins opposed in none of the Pu–Pu pairs at 7.33 Å and half at 8.26 Å", "energy_meV_per_magnetic_atom": 0.0}, {"order": "spins opposed in none of the Pu–Pu pairs at 7.33 Å and all at 8.26 Å", "energy_meV_per_magnetic_atom": 0.0}, {"order": "spins opposed in half of the Pu–Pu pairs at 7.33 Å and all at 8.26 Å", "energy_meV_per_magnetic_atom": 0.0}, {"order": "spins opposed in all of the Pu–Pu pairs at 7.33 Å and half at 8.26 Å", "energy_meV_per_magnetic_atom": 0.1}]}, "ground_state": {"method": "r²SCAN+U", "program": "dft", "energy_above_hull_meV_per_atom": 23}, "notes_on_the_results": {"notes": ["By their coarse meshes of k-points, the list's energies can be several meV off.", "The magnetic order is undecided, since the lowest states are too close to rank with confidence. One of them has opposed spins and no net moment, and the values are for another. The spins lie 7.3 Å or more apart and hardly couple, so they would be paramagnetic at all but the lowest temperatures.", "This is the lowest state found from nine collinear starts. The list's distances and energies, per Pu, are from rougher runs with fewer k-points, on the structure relaxed from parallel spins. With the full k-points, and relaxed only where that promised a gain, the best other state (spins opposed in none of the pairs at 7.33 Å and all at 8.26 Å) lies within 0.1 meV per Pu of it. The list leaves out further states, from +0.1 up.", "An order of the f orbitals strains the crystal by up to 0.2% and shifts atoms by up to 0.02 Å, which is averaged out in the structure that is given.", "The electrons with a U may settle in several states, and this is the lowest that a search found in this cell. The orbitals with a U have less symmetry than the starting structure, and the atoms were free to follow. A run that starts from free atoms' orbitals, with high parallel spins, ends instead in a metal. That lies 55 meV per atom above the lowest state that a search of the orbitals finds, with both on a starting guess that a learned potential had relaxed and DFT hadn't."]}}